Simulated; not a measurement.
{"formula": "Zn5SeS4", "space_group": "I-4m2", "property": "band gap", "method": {"name": "HSE06, without phonons or spin–orbit coupling, but for the values that name the coupling", "program": "dft", "known_error": "In our tests on 150 semiconductors to which it gave 1 to 4 eV, HSE06 missed the measured gap by 0.3 eV on average, and was up to about 1 eV too narrow in ionic ones."}, "notes": ["In our tests on 16 gaps under 4 eV, HSE06 with the coupling was 0.2 eV narrower than measured on average, and it can be 1 eV narrower in an ionic crystal."], "values": {"band_gap_eV": 3.05, "gap_type": "direct", "valence_top_at": "Γ", "conduction_bottom_at": "Γ", "least_direct_gap_eV": 3.05, "band_gap_with_spin_orbit_eV": 2.99}, "structure": {"cell": {"a": 3.851, "c": 27.2}, "sites": [["Zn", "2a", 0, 0, 0], ["Zn", "4e", 0, 0, 0.1957], ["Zn", "4e", 0, 0, 0.4022], ["Se", "2c", 0, 0.5, 0.25], ["S", "4f", 0, 0.5, 0.0489], ["S", "4f", 0, 0.5, 0.6468]], "relaxed_in": "r²SCAN", "starting_structure": "a calculated one from the Materials Project"}, "ground_state": {"method": "r²SCAN", "program": "dft", "energy_above_hull_meV_per_atom": 6, "band_gap_eV": 2.43, "magnetic_order": "none"}, "notes_on_the_results": {"notes": ["The gap with spin–orbit coupling is HSE06's, less the 0.06 eV that the coupling takes from the gap in r²SCAN on this structure."]}, "run_times": {"this_property": ["HSE06 single point (10 atoms, 49 k-points): 31 s on 16 vCPUs (Intel Xeon).", "r²SCAN+SOC single point with band energies (10 atoms, 49 k-points, with a search for the band edges): 81 s on 16 vCPUs (Intel Xeon).", "Together these used 30 vCPU-minutes.", "Of these, the runs added for a study of the band edges with spin–orbit coupling used 22 vCPU-minutes."]}}